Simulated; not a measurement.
{"formula": "CdUO4", "space_group": "Cmmm", "property": "spin–orbit splittings at the band edges", "method": {"name": "r²SCAN with spin–orbit coupling", "program": "dft", "known_error": "In our tests on 11 semiconductors with no atom heavier than tellurium, r²SCAN's split-off energies were typically 5% under the measured ones (in Carrier and Wei, arXiv:cond-mat/0403409), while its gaps are usually too narrow, and its spin splittings have had only one test against measurement (Sakano et al., arXiv:1205.3005)."}, "notes": ["The bands, and so the gap, were made self-consistent with spin–orbit coupling, with no atom moved.", "The crystal has an inversion, which with time reversal keeps every level twofold, so no band's spins are split.", "Coordinates of k are in the reciprocal axes of the conventional cell.", "The remaining notes are on the crystal's structure and ground state.", "Where empty 5f levels set the gap, that in r²SCAN can be far narrower than a hybrid functional's, and we haven't tested it against measurement.", "With spin–orbit coupling a gap in r²SCAN is usually too narrow, so it needn't be nearer the real one than the gap without."], "values": {"r²SCAN_gap_without_the_coupling_eV": 2.2, "r²SCAN_gap_with_the_coupling_eV": 1.9, "valence_top_at": "near k = (0, 0.58, 0)", "conduction_bottom_at": "zone-boundary point k = (0, 1, 0)", "valence_spin_splitting_meV": 0, "valence_spin_splitting_coefficient_α_eV_Å": 0, "conduction_spin_splitting_meV": 0, "conduction_spin_splitting_coefficient_α_eV_Å": 0}, "structure": {"cell": {"a": 6.871, "b": 7.059, "c": 3.526}, "sites": [["Cd", "2a", 0, 0, 0], ["U", "2c", 0.5, 0, 0.5], ["O", "4h", 0.217, 0, 0.5], ["O", "4i", 0, 0.32, 0]], "relaxed_in": "r²SCAN", "starting_structure": "a measured one from the Crystallography Open Database"}, "ground_state": {"method": "r²SCAN", "program": "dft", "energy_above_hull_meV_per_atom": 0, "magnetic_order": "none"}, "notes_on_the_results": {"notes": ["Without the coupling, neither edge is a threefold level that lies clear of the other bands, so no split-off energy is given."]}, "run_times": {"this_property": ["r²SCAN+SOC single point with band energies (6 atoms, 120 k-points, with a search for the band edges over many further k-points): 25 s on 16 vCPUs (AMD EPYC)."]}}